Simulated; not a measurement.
{"molecule": "Rh(hfac)", "what": "How (hexafluoroacetylacetonato)rhodium ionises, takes up an electron and breaks into ions, in the gas", "formula": "C5HF6O2Rh", "ligands": {"hfac": "hexafluoroacetylacetonato"}, "about": "Each species is calculated as one molecule in vacuum, in its lowest form found. Molecules are chosen to fill series, and some have never been made.", "series": ["The ions of M(hfac), in the gas", "The ions of RhX, in the gas", "The ions of Rh(hfac)(C2H4)ₙ, in the gas", "The ions of Rh(hfac)(CO)ₙ, in the gas", "Ions by the loss of hfac from M(hfac), in the gas", "Ions by the loss of X from RhX, in the gas", "Ions by the loss of hfac from Rh(hfac)(C2H4)ₙ, in the gas", "Ions by the loss of hfac from Rh(hfac)(CO)ₙ, in the gas"], "method": {"program": "PySCF 2.15.1, with density fitting. Our own code converges most of its orbitals, by direct minimisation, moves the atoms, and does some of its sums in a faster order.", "structures": "Relaxed in ωB97X-D3(BJ) and def2-TZVP (def2-SVP on C and H past 12 atoms), with core potentials beyond Kr, and with diffuse s and p functions for an anion. Differences of its forces gave the harmonic vibrations. Hirshfeld's charges and spins rest on spherical, spin-restricted Hartree–Fock atoms in their ground configurations, with fractional fillings.", "search": "A neutral's shapes, conformers and spins were searched with the learned potential OrbMol-v2, and then with DFT. Each ion was relaxed in its likely spins, first in def2-SVP, from the neutral's structure, from forms that the potential proposed and, with up to 8 atoms, from stretched and bent ones. It's the lowest form that any start reached, even if its bonds changed. Other isomers weren't searched for, and may lie lower.", "energies": "Differences of single points on those structures, with all electrons and scalar relativity (X2C), in x2c-TZVPPall with diffuse s, p and d functions (on H, x2c-TZVPall with a diffuse s). Each electronic state is the lowest found in ωB97X-D3(BJ), and the other methods start from it. Open shells are unrestricted, and so is a singlet where that was found to lower it. The main method is ωB97M-V, whose VV10 term is added after convergence, and B2GP-PLYP is a double hybrid. Each species has the spin that is lowest in ωB97M-V, unless all three other functionals put another lower. PBE0, and r²SCAN more so, tend to spread a hole or an extra electron too widely, which makes such ions too stable. An anion counts only if it holds its electron, in ωB97M-V and at its own structure, since the energy of one that doesn't depends on the basis.", "shared_terms": "Every method's value includes the same spin–orbit shift, from two-component X2C with Boettger's screening, in a split-valence basis, with 30% exact and 70% non-collinear Slater exchange, whose spin part is scaled where a transition metal's spin would otherwise change. In tests that scaling itself lowered a state by up to 0.14 eV (2% of an ionisation energy), and which states had it isn't recorded. The shift can also miss much of a degenerate level's lowering, which matters most in small radicals of heavy metals. Adiabatic values and thresholds are for 0 K, with the same unscaled zero-point energies. Vertical ones have none. An affinity is positive where the anion lies below the neutral.", "neutrals_whose_search_was_refined_in_PBE0-D3(BJ)_in_dft": ["Rh(hfac)", "hfac"]}, "checks_against_measurements": ["On 24 measured vertical ionisation energies of transition metals' compounds (d⁰ and d¹⁰ halides and oxides, metallocenes and two carbonyls), ωB97M-V is off by a mean of 0.22 eV (2.3%), which passes the limit of 5% that was set beforehand, as do its trends. It had no case like this one, so this counts as unchecked.", "On 23 measured adiabatic ionisation energies of transition metals' compounds (small oxides, carbonyls, Cp compounds and three monofluorides), ωB97M-V is off by a mean of 0.22 eV (2.9%), which passes the limit of 5% that was set beforehand, as do its trends. It had no case like this one, so this counts as unchecked.", "On 36 measured adiabatic electron affinities of transition metals' compounds (mostly oxides and carbonyls, with only two halides), ωB97M-V is off by a mean of 0.20 eV (9.8%), which passes the limit of 12% that was set beforehand, as do its trends. It had no case like this one, so this counts as unchecked.", "On 14 measured vertical detachment energies (two thirds of them of metal halides' closed-shell anions), ωB97M-V is off by a mean of 0.13 eV (2.7%), but that is too few to judge. It gave no value for 1 more. Its mean signed error is -2.0%, and its largest is 0.22 eV. Its differences between related molecules are 17% off, and 5 of the 5 that are clearly not zero have the right sign. The other methods' mean errors are PBE0-D3(BJ) 11.1% on 14, r²SCAN-D4 15.0% on 14, B2GP-PLYP-D3(BJ) 5.4% on 14, CCSD(T) 1.2% on 14.", "On 16 measured thresholds of dissociative ionisation (of halomethanes, three hydrides and three carbonyls), ωB97M-V is off by a mean of 0.25 eV (2.1%), which passes the limit of 3% that was set beforehand, as do its trends. It had no case like this one, so this counts as unchecked.", "Vertical affinities and the other thresholds have no check of their own."], "check_of_the_search": "120 of these molecules, of up to 25 atoms, were drawn at random and calculated again from other starts, with twice the search. Of 63 main-group ones, 59 kept their ionisation energies and adiabatic affinity within 0.05 eV (about 0.5% of an ionisation energy), and in 1 a value changed by over 0.2 eV or only one search found the ion. Of 57 with a transition metal, 54 kept their ionisation energies and adiabatic affinity within 0.05 eV (about 0.5% of an ionisation energy), and in none a value changed by over 0.2 eV or only one search found the ion.", "check_in_a_second_code": "Psi4 1.11 repeated ωB97M-V's single points for 56 small molecules drawn at random, from its own first guess and with no search for the electronic state. Of 99 adiabatic ionisation energies and affinities, 88 agree within 0.02 eV (about 0.2% of an ionisation energy, or 1% of an affinity), and 9 differ by over 0.1 eV. In 8 of those Psi4's total energies are the higher, as they would be if it stopped in a higher state. The median difference is 0.3 meV. ", "doubts": ["One determinant may give only part of the spin–orbit lowering of the free Rh, so thresholds that produce it may be too high.", "One determinant may give only part of the spin–orbit lowering of the free Rh⁺, so thresholds that produce it may be too high.", "One determinant may give only part of the spin–orbit lowering of the free Rh⁻, so thresholds that produce it may be too high.", "Some of these results are doubtful; see the notes after them."], "ionisation": {"vertical_ionisation_energy": {"eV": {"ωB97M-V": 8.71, "PBE0-D3(BJ)": 8.59, "r²SCAN-D4": 8.3, "B2GP-PLYP-D3(BJ)": 8.79}, "agreement": "They agree on its sign, and span 0.49 eV (6% of ωB97M-V's).", "of_which_eV": {"spin–orbit": -0.07}}, "adiabatic_ionisation_energy": {"eV": {"ωB97M-V": 8.15, "PBE0-D3(BJ)": 8.01, "r²SCAN-D4": 7.82, "B2GP-PLYP-D3(BJ)": 8.18}, "agreement": "They agree on its sign, and span 0.36 eV (4% of ωB97M-V's).", "of_which_eV": {"zero-point": 0.03, "spin–orbit": -0.02}}, "the_ion's_relaxation_from_the_neutral's_structure_in_ωB97M-V_eV": -0.65, "the_orbital_that_is_emptied_in_ωB97M-V": {"percent_on": {"Rh 4d": 62, "O 2p": 29}, "rms_radius_Å": 1.7, "without_that_electron_it_is_a": "doublet"}}, "attachment": {"vertical_electron_affinity": {"eV": {"ωB97M-V": 1.37, "PBE0-D3(BJ)": 1.54, "r²SCAN-D4": 1.75, "B2GP-PLYP-D3(BJ)": 1.64}, "agreement": "They agree on its sign, and span 0.38 eV (28% of ωB97M-V's).", "of_which_eV": {"spin–orbit": -0.02}}, "adiabatic_electron_affinity": {"eV": {"ωB97M-V": 1.54, "PBE0-D3(BJ)": 1.72, "r²SCAN-D4": 1.99, "B2GP-PLYP-D3(BJ)": 1.41}, "agreement": "They agree on its sign, and span 0.58 eV (38% of ωB97M-V's).", "of_which_eV": {"zero-point": 0.07, "spin–orbit": -0.02}}, "anion's_vertical_detachment_energy": {"eV": {"ωB97M-V": 1.84, "PBE0-D3(BJ)": 1.95, "r²SCAN-D4": 2.07, "B2GP-PLYP-D3(BJ)": 1.63}, "agreement": "They agree on its sign, and span 0.44 eV (24% of ωB97M-V's).", "of_which_eV": {"spin–orbit": -0.02}}, "the_ion's_relaxation_from_the_neutral's_structure_in_ωB97M-V_eV": -0.09, "the_extra_electron's_orbital_in_the_relaxed_anion_in_ωB97M-V": {"percent_on": {"Rh 4d": 86, "Rh 5s": 11}, "rms_radius_Å": 1.2, "without_that_electron_it_is_a": "triplet"}}, "breaking": {"a_threshold_is": "The least energy that an electron has to bring, for two parts at rest in their lowest forms. An ion can appear later than that, since no barrier or rate of breaking is calculated, and attachment happens only at the molecule's resonances, which aren't calculated either. A negative threshold means that the step gives out energy. To break a bond into neutrals or an ion pair, an electron usually has to excite the molecule first, which can take several eV more than the energy given. Only the breaks that are listed were calculated, and another, such as one within a ligand or the loss of H2 or HX, may need less.", "breaks": [{"parts": [{"species": "Rh", "name": "rhodium atom", "spins": {"Rh": "quartet", "Rh⁺": "triplet", "Rh⁻": "triplet"}, "in_ωB97M-V_eV": {"adiabatic ionisation energy": 7.11, "adiabatic electron affinity": 1.0}}, {"species": "hfac", "name": "the neutral radical of the hexafluoroacetylacetonato ligand", "spins": {"hfac": "doublet", "hfac⁺": "singlet", "hfac⁻": "singlet"}, "in_ωB97M-V_eV": {"adiabatic ionisation energy, to hfac⁺ (rearranged)": 9.98, "adiabatic electron affinity": 4.0}, "notes": ["hfac⁺ has 1 new C–O contact at a bonding distance (1.57 Å).", "In the search's def2-SVP, the lowest form with the neutral's bonds is a triplet 0.9 eV higher, which may not be a minimum.", "In ωB97M-V the form found of hfac⁺ lies 0.07 eV above CF3C(O)CHCO and CF3⁺, so it's at best metastable, and a loose complex of those would be lower."]}], "thresholds": [{"bond dissociation energy at 0 K": "Rh(hfac) → Rh + hfac", "eV": {"ωB97M-V": 3.86, "PBE0-D3(BJ)": 3.65, "r²SCAN-D4": 3.77, "B2GP-PLYP-D3(BJ)": 3.88}, "agreement": "They agree on its sign, and span 0.23 eV (6% of ωB97M-V's).", "of_which_eV": {"zero-point": -0.09, "spin–orbit": -0.02}}, {"dissociative ionisation": "e⁻ + Rh(hfac) → Rh⁺ + hfac + 2 e⁻", "eV": {"ωB97M-V": 10.97, "PBE0-D3(BJ)": 11.17, "r²SCAN-D4": 11.48, "B2GP-PLYP-D3(BJ)": 11.28}, "agreement": "They agree on its sign, and span 0.51 eV (5% of ωB97M-V's).", "of_which_eV": {"zero-point": -0.09, "spin–orbit": -0.03}, "dissociation_energy_of_Rh(hfac)⁺_into_these_in_ωB97M-V_eV": 2.82}, {"dissociative ionisation": "e⁻ + Rh(hfac) → Rh + hfac⁺ (rearranged) + 2 e⁻", "eV": {"ωB97M-V": 13.84, "PBE0-D3(BJ)": 13.69, "r²SCAN-D4": 13.84, "B2GP-PLYP-D3(BJ)": 13.84}, "agreement": "They agree on its sign, and span 0.15 eV (1% of ωB97M-V's).", "of_which_eV": {"zero-point": -0.05, "spin–orbit": -0.02}, "dissociation_energy_of_Rh(hfac)⁺_into_these_in_ωB97M-V_eV": 5.69}, {"dissociative attachment": "e⁻ + Rh(hfac) → Rh⁻ + hfac", "eV": {"ωB97M-V": 2.85, "PBE0-D3(BJ)": 2.74, "r²SCAN-D4": 2.76, "B2GP-PLYP-D3(BJ)": 2.91}, "agreement": "They agree on its sign, and span 0.17 eV (6% of ωB97M-V's).", "of_which_eV": {"zero-point": -0.09, "spin–orbit": -0.03}, "dissociation_energy_of_Rh(hfac)⁻_into_these_in_ωB97M-V_eV": 4.39}, {"dissociative attachment": "e⁻ + Rh(hfac) → Rh + hfac⁻", "eV": {"ωB97M-V": -0.15, "PBE0-D3(BJ)": -0.34, "r²SCAN-D4": -0.25, "B2GP-PLYP-D3(BJ)": -0.29}, "agreement": "They agree on its sign, and span 0.19 eV (127% of ωB97M-V's).", "of_which_eV": {"zero-point": -0.08, "spin–orbit": -0.02}, "dissociation_energy_of_Rh(hfac)⁻_into_these_in_ωB97M-V_eV": 1.39}, {"ion pair": "e⁻ + Rh(hfac) → Rh⁺ + hfac⁻ + e⁻", "eV": {"ωB97M-V": 6.96, "PBE0-D3(BJ)": 7.19, "r²SCAN-D4": 7.46, "B2GP-PLYP-D3(BJ)": 7.11}, "agreement": "They agree on its sign, and span 0.50 eV (7% of ωB97M-V's).", "of_which_eV": {"zero-point": -0.08, "spin–orbit": -0.03}}]}], "notes": ["In ωB97M-V the lowest dissociative ionisation here is e⁻ + Rh(hfac) → Rh⁺ + hfac + 2 e⁻, at 10.97 eV. It's the lowest in the other methods too.", "In ωB97M-V the lowest dissociative attachment here is e⁻ + Rh(hfac) → Rh + hfac⁻, at -0.15 eV. It's the lowest in the other methods too."]}, "structures": [{"species": "Rh(hfac)", "spin": "triplet", "⟨S²⟩_in_ωB97M-V": 2.0, "spins_relaxed": ["singlet", "triplet"], "electronic_energies_of_other_low_spins_over_this_one_eV": {"singlet": {"ωB97M-V": 0.04, "PBE0-D3(BJ)": 0.06, "r²SCAN-D4": 0.02, "B2GP-PLYP-D3(BJ)": 0.14, "note": "This is a mixture of spins (⟨S²⟩ is 0.53 in ωB97M-V), so the pure singlet's gap may differ much."}}, "in_ωB97X-D3(BJ)": {"parts": [{"part": "Rh", "count": 1, "Hirshfeld_charge_e": 0.43, "Hirshfeld_spin": 1.87}, {"part": "hfac", "count": 1, "distances_Å": {"Rh–O": [2.112, 2.112]}, "Hirshfeld_charge_e": -0.43, "Hirshfeld_spin": 0.13}], "angles_degrees": {"O–Rh–O": [94]}, "zero_point_energy_eV": 1.836, "atoms_Å": "Rh 0.000 0.000 0.000; F -2.144 -2.850 -4.007; C -1.660 -1.639 -3.686; F -2.633 -0.740 -3.903; F -0.648 -1.368 -4.526; C -1.171 -1.542 -2.219; O -0.725 -0.401 -1.943; C -1.282 -2.690 -1.415; C -0.903 -2.802 -0.066; C -1.124 -4.168 0.633; F -1.627 -5.107 -0.185; F 0.040 -4.629 1.118; F -1.976 -4.022 1.661; O -0.398 -1.950 0.707; H -1.705 -3.576 -1.881"}}, {"species": "Rh(hfac)⁺", "spin": "doublet", "⟨S²⟩_in_ωB97M-V": 0.75, "spins_relaxed": ["doublet", "quartet", "sextet"], "starts_relaxed": {"by the learned potential": 32, "by DFT": 7}, "in_ωB97X-D3(BJ)": {"parts": [{"part": "Rh", "count": 1, "Hirshfeld_charge_e": 0.86, "Hirshfeld_spin": 0.99}, {"part": "hfac", "count": 1, "distances_Å": {"Rh–O": [1.915, 1.915]}, "Hirshfeld_charge_e": 0.14, "Hirshfeld_spin": 0.01}], "angles_degrees": {"O–Rh–O": [96]}, "zero_point_energy_eV": 1.868, "atoms_Å": "Rh 0.000 0.000 0.000; F -2.424 3.346 -1.980; C -1.237 3.112 -2.540; F -1.347 3.200 -3.862; F -0.354 4.008 -2.108; C -0.768 1.693 -2.120; O -0.565 1.615 -0.859; C -0.627 0.681 -3.069; C -0.232 -0.616 -2.741; C -0.117 -1.707 -3.840; F -0.300 -1.181 -5.048; F 1.090 -2.264 -3.777; F -1.049 -2.633 -3.616; O 0.057 -1.075 -1.584; H -0.838 0.913 -4.112"}}, {"species": "Rh(hfac)⁻", "spin": "doublet", "⟨S²⟩_in_ωB97M-V": 1.36, "spins_relaxed": ["doublet", "quartet"], "electronic_energies_of_other_low_spins_over_this_one_eV": {"quartet": {"ωB97M-V": 0.35, "PBE0-D3(BJ)": 0.44, "r²SCAN-D4": 0.6, "B2GP-PLYP-D3(BJ)": 0.29}}, "starts_relaxed": {"by the learned potential": 28, "by DFT": 6}, "in_ωB97X-D3(BJ)": {"parts": [{"part": "Rh", "count": 1, "Hirshfeld_charge_e": 0.11, "Hirshfeld_spin": 1.55}, {"part": "hfac", "count": 1, "distances_Å": {"Rh–O": [2.035, 2.035]}, "Hirshfeld_charge_e": -1.11, "Hirshfeld_spin": -0.55}], "angles_degrees": {"O–Rh–O": [104]}, "zero_point_energy_eV": 1.765, "atoms_Å": "Rh 0.000 0.000 0.000; F -4.319 -0.306 1.914; C -3.726 0.913 1.785; F -4.047 1.602 2.909; F -4.386 1.530 0.768; C -2.235 0.803 1.521; O -1.986 0.181 0.405; C -1.344 1.345 2.465; C 0.064 1.372 2.464; C 0.778 2.032 3.629; F 1.543 3.087 3.237; F -0.049 2.511 4.593; F 1.632 1.181 4.259; O 0.902 0.905 1.584; H -1.814 1.817 3.327"}}], "notes_on_the_results": {"doubts": ["The singlet of Rh(hfac) lies too close to its triplet to be sure of its spin.", "In ωB97M-V, Rh(hfac)⁻ is a mixture of spins (⟨S²⟩ is 1.36, against 0.75 for a pure doublet), and no energy is corrected for that.", "The doublet of Rh lies too close to its quartet to be sure of its spin.", "In the reference determinant of B2GP-PLYP-D3(BJ), Rh(hfac)⁻ at the neutral's structure is a mixture of spins (⟨S²⟩ is 1.35, against 0.75 for a pure doublet), which makes B2GP-PLYP-D3(BJ) less sure.", "In B2GP-PLYP-D3(BJ) the vertical affinity is above the adiabatic one, by up to 0.30 eV in electronic energy, which a method's own lowest structures and states couldn't give. These are single points on ωB97X-D3(BJ)'s, so at least one of the two values is poor there."]}, "run_times": ["ωB97X-D3(BJ) relaxations of a neutral species, with its vibrations, and its single points in four functionals and with spin–orbit coupling, and its ions at that structure, its Hartree–Fock orbitals and its dipole in small fields, in PySCF, 2 runs (14 to 15 atoms): 1,378 to 3,465 s each on 16 vCPUs (AMD EPYC).", "search over the ions' shapes, conformers and spins, with the learned potential OrbMol-v2, 2 runs (14 to 15 atoms): 55 to 116 s each on 4 vCPUs (AMD EPYC).", "ωB97X-D3(BJ) relaxations of a cation, with its vibrations, and its single points in four functionals and with spin–orbit coupling, in PySCF, 2 runs (14 to 15 atoms): 1,197 to 2,645 s each on 16 vCPUs (AMD EPYC).", "ωB97X-D3(BJ) relaxations of an anion, with its vibrations, and its single points in four functionals and with spin–orbit coupling, in PySCF, 2 runs (14 to 15 atoms): 806 to 3,247 s each on 16 vCPUs (AMD EPYC).", "ωB97X-D3(BJ) relaxations of a neutral species, with its vibrations, and its single points in four functionals and with spin–orbit coupling, and its ions at that structure, its Hartree–Fock orbitals and its dipole in small fields, in PySCF (1 atoms): 111 s on 4 vCPUs (AMD EPYC).", "ωB97X-D3(BJ) relaxations of a cation, with its vibrations, and its single points in four functionals and with spin–orbit coupling, in PySCF (1 atoms): 38 s on 4 vCPUs (AMD EPYC).", "ωB97X-D3(BJ) relaxations of an anion, with its vibrations, and its single points in four functionals and with spin–orbit coupling, in PySCF (1 atoms): 69 s on 4 vCPUs (AMD EPYC)."]}